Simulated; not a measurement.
{"material": "amorphous SiO₂/largely crystalline HfO₂ with an oxide layer of 50% Ca and 50% Ta", "family": "dipole layers between amorphous silica and largely crystalline hafnia", "design": {"dopant": "Ta", "codopant": "Ca", "share": 50}, "added_cations_1e14_per_cm2": {"Ca": 3.63, "Ta": 3.63}, "method": "Learned potentials made this structure. NEP89 quenched the two films, and PET-MAD relaxed them, and then, with every mass set to 25 u, melted the middle of the stack at 5000 K, held it at 3200 K for 4.5 ps, cooled it to 1400 K in 9 ps and then to 100 K, and relaxed it. r²SCAN at 500 eV (PAW, Γ point, dipole correction) then relaxed it for up to 12 steps, towards 0.12 eV/Å. Atoms tagged 0 stayed where the potentials put them, and those tagged 2 moved as one body. The undoped stacks' and crystalline oxides' values were calculated beforehand in the DFT code, with the same PAW files. A threshold shift is the vacuum step of a blank, which is the same stack with a layer of HfO₂, less this stack's.", "check_against_measurements": "This method missed its check: for six elements, differences between mean shifts were 0.32 V off, where 0.25 was allowed and predicting no change gives 0.44. That supports a large change's direction, and not its size. The other quantities are unchecked. No measured shift was compared for Ca.", "limits": "There is no silicon channel, gate metal or fixed charge, and the layer was put at the interface by hand. The potentials have no explicit long-range electrostatics. PET-MAD's energies favour large dipoles more than r²SCAN's do, so it probably exaggerates differences between layers. The slab's free faces can set its gap. The melt's height is fixed by an assumed volume for each oxide, which the added thickness mostly repeats.", "note": "This is one small glass. Its step scatters from glass to glass by 0.6 to 1.2 V, depending on the layer, so only the mean of many is a prediction. A state's shares are as the DFT code divides it among the atoms, and another division would give other shares.", "zero_of_the_shifts": "The blank only adds HfO₂ to HfO₂, which should shift nothing, yet its vacuum step lies 0.26 ± 0.05 V from that of the stack with no layer, for an unknown cause. So the zero of these shifts is unsure by about that much, and those from the blank were mostly more negative than the measured ones.", "threshold_shift_of_all_cells_V": {"mean": -0.554, "standard_error": 0.076, "cells": 128, "mean_from_the_stack_with_no_layer": -0.289}, "r2SCAN": {"vacuum_step_hafnia_less_silica_eV": 0.607, "slab_gap_eV": 3.441, "highest_filled_state_shares": {"O": 0.93, "Si": 0.0, "Hf": 0.04, "Ca": 0.02, "Ta": 0.01}, "lowest_empty_state_shares": {"O": 0.72, "Si": 0.23, "Hf": 0.0, "Ca": 0.03, "Ta": 0.01}, "threshold_shift_V": -1.897, "largest_force_left_eV_per_angstrom": 0.081, "dopants": {"Ca": {"effective_coordination_number": 4.29, "oxygen_bond_angstrom": 2.302, "share_of_its_oxygens_on_Si": 0.0, "share_of_its_oxygens_on_Hf": 0.64}, "Ta": {"effective_coordination_number": 4.54, "oxygen_bond_angstrom": 1.911, "share_of_its_oxygens_on_Si": 0.0, "share_of_its_oxygens_on_Hf": 0.62}}, "Si_O_Si_bridges": 48, "oxygens_on_one_Si": 0, "O_O_bonds": 0}, "structure_from_the_learned_potentials": {"cell_angstrom": [10.5, 10.5, 29.0], "elements": "O Si O Si O O O Si Si Si Si O O O O O O O Si O O O O O O O O Si Si O O O Si Si Si Si O O O O O Si O Si Si O O Si O O O Si Si Si O O Si O O O O O O O O O O Si Si O O Si O O O Hf Hf O O O O Hf Hf O O Hf O O O Hf Hf O Hf O O O O O O Hf Hf Hf O Hf Hf O O O O O O O O O Hf Hf Hf O O O O Hf Hf O O O Hf O O Hf O Hf Hf O Hf O O O O Hf O O O O Ca O Ta O O O O Ca O O O Ta Ca O O Ca O O O Ta Ta O", "tags": "0001110010001000011100110010001011000011000011100001111111001111101111101221112211222212211111211122221112111111111222212222221111212121221222221111111111111111111111", "positions_angstrom": [[5.39, 8.342, 5.645], [2.246, 3.444, 5.728], [2.34, 6.485, 7.713], [2.407, 9.019, 11.353], [9.04, 5.311, 10.458], [6.317, 9.22, 12.25], [1.194, 2.421, 5.011], [0.856, 8.887, 6.227], [7.711, 4.611, 9.863], [4.861, 2.137, 6.343], [2.404, 6.354, 6.083], [0.125, 1.775, 7.336], [9.813, 9.426, 10.094], [1.341, 10.381, 5.789], [5.27, 7.155, 7.96], [6.27, 3.005, 6.355], [5.158, 4.375, 8.203], [3.077, 3.843, 9.566], [1.756, 1.407, 11.0], [5.608, 6.746, 12.425], [3.773, 2.955, 5.436], [7.704, 4.504, 8.239], [0.93, 9.055, 12.163], [3.632, 8.502, 12.291], [3.962, 6.274, 5.715], [1.108, 8.76, 7.824], [2.312, 8.098, 10.033], [6.443, 4.4, 7.208], [5.823, 9.786, 6.258], [7.312, 9.922, 5.669], [7.495, 0.027, 10.234], [1.628, 7.661, 5.488], [5.436, 5.292, 11.742], [6.4, 2.705, 11.419], [0.986, 2.712, 8.316], [5.941, 8.342, 8.816], [6.418, 5.698, 6.216], [5.719, 9.681, 7.887], [2.715, 0.098, 11.093], [0.317, 0.979, 11.638], [4.353, 1.982, 7.894], [0.433, 1.247, 5.832], [5.031, 0.62, 5.785], [8.786, 10.09, 6.222], [10.168, 9.984, 11.576], [5.138, 8.3, 10.206], [4.796, 5.552, 15.194], [1.553, 7.498, 8.726], [9.752, 8.802, 5.959], [9.444, 0.815, 5.37], [1.853, 4.984, 5.393], [2.623, 4.161, 11.084], [0.066, 5.199, 9.935], [5.175, 8.194, 11.818], [8.802, 10.06, 12.451], [3.831, 5.044, 11.688], [7.306, 10.413, 11.854], [5.17, 2.605, 10.351], [0.121, 3.906, 8.963], [8.699, 10.322, 7.837], [7.564, 8.234, 9.048], [6.355, 5.386, 10.386], [6.076, 3.958, 12.478], [0.301, 6.628, 9.24], [1.551, 1.712, 9.445], [2.088, 3.343, 7.327], [1.227, 4.989, 11.071], [8.422, 9.618, 9.246], [4.436, 3.169, 8.993], [7.688, 3.128, 10.541], [6.659, 1.352, 12.248], [5.295, 6.881, 6.358], [3.438, 4.005, 19.913], [7.686, 0.532, 23.985], [7.357, 9.282, 22.172], [4.528, 5.823, 19.813], [7.276, 0.652, 18.855], [4.749, 0.687, 16.534], [10.126, 0.537, 23.934], [4.829, 9.288, 21.975], [9.109, 7.205, 17.419], [10.02, 5.704, 19.808], [0.995, 4.032, 22.46], [2.434, 4.031, 23.987], [4.876, 7.537, 23.934], [8.831, 5.782, 23.56], [0.65, 2.466, 18.14], [7.685, 4.032, 23.989], [2.108, 2.282, 22.173], [9.964, 2.265, 19.828], [5.405, 9.229, 16.23], [0.418, 5.349, 17.902], [7.291, 4.068, 18.781], [7.07, 8.153, 16.344], [2.435, 0.531, 23.987], [0.139, 9.551, 17.959], [5.833, 5.807, 18.253], [0.756, 0.5, 20.273], [7.358, 2.283, 22.173], [3.58, 5.781, 23.562], [3.581, 9.28, 23.56], [6.245, 4.034, 22.462], [9.476, 5.158, 15.177], [7.109, 7.412, 18.358], [9.965, 9.427, 19.854], [2.107, 9.282, 22.172], [5.911, 4.097, 20.375], [7.361, 0.327, 16.777], [8.861, 3.923, 20.109], [0.851, 4.084, 20.246], [3.514, 0.39, 19.716], [8.128, 6.044, 19.39], [5.103, 2.745, 15.087], [0.265, 7.556, 20.258], [4.533, 2.214, 19.847], [0.994, 0.532, 22.461], [8.831, 2.283, 23.562], [10.126, 4.037, 23.931], [10.08, 2.289, 21.976], [6.054, 7.57, 20.291], [7.686, 7.532, 23.986], [0.995, 7.532, 22.459], [8.831, 9.282, 23.561], [2.435, 7.531, 23.985], [10.079, 9.291, 21.975], [10.079, 5.791, 21.975], [4.52, 9.164, 19.966], [2.262, 1.106, 15.548], [8.747, 0.602, 20.244], [9.059, 9.298, 16.634], [2.108, 5.781, 22.172], [2.01, 4.014, 18.421], [6.245, 7.532, 22.461], [2.663, 3.987, 16.257], [6.244, 0.532, 22.46], [6.002, 2.323, 18.504], [7.358, 5.781, 22.174], [10.126, 7.537, 23.931], [3.446, 7.552, 19.951], [3.58, 2.281, 23.562], [4.83, 2.288, 21.978], [4.875, 4.036, 23.933], [4.876, 0.534, 23.933], [4.829, 5.791, 21.977], [6.897, 4.642, 14.979], [8.184, 9.208, 18.739], [10.328, 6.372, 16.185], [6.098, 10.284, 14.504], [10.171, 8.139, 15.327], [5.956, 0.508, 20.376], [3.223, 5.737, 18.057], [1.838, 0.499, 18.204], [5.581, 9.137, 18.241], [7.703, 4.217, 16.91], [3.845, 8.024, 16.116], [6.459, 1.354, 15.376], [9.467, 2.694, 16.295], [2.356, 2.702, 11.786], [9.841, 0.33, 15.663], [0.995, 9.873, 14.709], [1.673, 6.362, 15.499], [8.516, 2.19, 18.359], [7.798, 2.412, 14.725], [3.538, 2.274, 16.131], [3.412, 6.134, 16.193], [3.3, 2.334, 18.047]]}, "structure_after_r2SCAN": {"cell_angstrom": [10.5, 10.5, 29.0], "elements": "O Si O Si O O O Si Si Si Si O O O O O O O Si O O O O O O O O Si Si O O O Si Si Si Si O O O O O Si O Si Si O O Si O O O Si Si Si O O Si O O O O O O O O O O Si Si O O Si O O O Hf Hf O O O O Hf Hf O O Hf O O O Hf Hf O Hf O O O O O O Hf Hf Hf O Hf Hf O O O O O O O O O Hf Hf Hf O O O O Hf Hf O O O Hf O O Hf O Hf Hf O Hf O O O O Hf O O O O Ca O Ta O O O O Ca O O O Ta Ca O O Ca O O O Ta Ta O", "tags": "0001110010001000011100110010001011000011000011100001111111001111101111101221112211222212211111211122221112111111111222212222221111212121221222221111111111111111111111", "positions_angstrom": [[5.39, 8.342, 5.645], [2.246, 3.444, 5.728], [2.34, 6.485, 7.713], [2.395, 9.007, 11.352], [9.046, 5.304, 10.455], [6.254, 9.275, 12.304], [1.194, 2.421, 5.011], [0.856, 8.887, 6.227], [7.712, 4.604, 9.873], [4.861, 2.137, 6.343], [2.404, 6.354, 6.083], [0.125, 1.775, 7.336], [9.805, 9.408, 10.095], [1.341, 10.381, 5.789], [5.27, 7.155, 7.96], [6.27, 3.005, 6.355], [5.158, 4.375, 8.203], [3.094, 3.837, 9.574], [1.745, 1.388, 10.99], [5.602, 6.75, 12.426], [3.773, 2.955, 5.436], [7.704, 4.504, 8.239], [0.925, 9.017, 12.145], [3.619, 8.487, 12.28], [3.962, 6.274, 5.715], [1.108, 8.76, 7.824], [2.324, 8.086, 10.022], [6.443, 4.4, 7.208], [5.823, 9.786, 6.258], [7.312, 9.922, 5.669], [7.474, -0.007, 10.25], [1.628, 7.661, 5.488], [5.454, 5.278, 11.783], [6.415, 2.694, 11.436], [0.986, 2.712, 8.316], [5.941, 8.342, 8.816], [6.418, 5.698, 6.216], [5.719, 9.681, 7.887], [2.703, 0.079, 11.064], [0.299, 0.956, 11.596], [4.353, 1.982, 7.894], [0.433, 1.247, 5.832], [5.031, 0.62, 5.785], [8.786, 10.09, 6.222], [10.168, 9.955, 11.591], [5.17, 8.307, 10.217], [5.067, 5.326, 15.505], [1.553, 7.498, 8.726], [9.752, 8.802, 5.959], [9.444, 0.815, 5.37], [1.853, 4.984, 5.393], [2.636, 4.147, 11.098], [0.075, 5.196, 9.944], [5.172, 8.201, 11.836], [8.797, 10.016, 12.451], [3.848, 5.014, 11.713], [7.305, 10.404, 11.882], [5.191, 2.58, 10.35], [0.121, 3.906, 8.963], [8.699, 10.322, 7.837], [7.567, 8.229, 9.012], [6.364, 5.377, 10.41], [6.088, 3.934, 12.488], [0.304, 6.62, 9.229], [1.56, 1.713, 9.432], [2.088, 3.343, 7.327], [1.245, 4.988, 11.064], [8.418, 9.613, 9.255], [4.451, 3.161, 9.01], [7.695, 3.116, 10.533], [6.708, 1.359, 12.277], [5.295, 6.881, 6.358], [3.709, 3.74, 20.29], [7.949, 0.268, 24.371], [7.621, 9.018, 22.558], [4.801, 5.561, 20.202], [7.537, 0.375, 19.24], [4.987, 0.416, 16.862], [10.39, 0.273, 24.32], [5.092, 9.024, 22.362], [9.374, 6.95, 17.77], [10.293, 5.442, 20.206], [1.258, 3.768, 22.846], [2.698, 3.767, 24.373], [5.139, 7.273, 24.32], [9.094, 5.518, 23.946], [0.923, 2.216, 18.519], [7.949, 3.768, 24.375], [2.371, 2.018, 22.559], [10.226, 1.991, 20.212], [5.67, 8.959, 16.618], [0.696, 5.109, 18.272], [7.559, 3.799, 19.165], [7.338, 7.895, 16.716], [2.699, 0.267, 24.373], [0.386, 9.323, 18.333], [6.108, 5.534, 18.625], [1.019, 0.236, 20.647], [7.621, 2.019, 22.559], [3.843, 5.517, 23.948], [3.844, 9.016, 23.946], [6.508, 3.77, 22.848], [9.732, 4.93, 15.553], [7.369, 7.142, 18.746], [10.224, 9.167, 20.244], [2.371, 9.018, 22.558], [6.182, 3.834, 20.746], [7.586, 0.049, 17.141], [9.131, 3.655, 20.476], [1.126, 3.828, 20.616], [3.786, 0.126, 20.088], [8.415, 5.784, 19.749], [5.347, 2.479, 15.433], [0.522, 7.296, 20.632], [4.806, 1.948, 20.234], [1.258, 0.268, 22.847], [9.095, 2.019, 23.948], [10.39, 3.773, 24.317], [10.344, 2.025, 22.362], [6.323, 7.304, 20.657], [7.949, 7.268, 24.372], [1.259, 7.268, 22.845], [9.094, 9.018, 23.947], [2.698, 7.267, 24.371], [10.343, 9.027, 22.361], [10.342, 5.527, 22.361], [4.786, 8.898, 20.357], [2.483, 0.903, 15.856], [8.998, 0.334, 20.636], [9.314, 9.03, 17.013], [2.371, 5.517, 22.558], [2.28, 3.759, 18.815], [6.508, 7.268, 22.847], [2.965, 3.754, 16.597], [6.508, 0.268, 22.846], [6.266, 2.049, 18.883], [7.621, 5.517, 22.56], [10.39, 7.273, 24.317], [3.719, 7.283, 20.348], [3.844, 2.017, 23.948], [5.093, 2.024, 22.364], [5.139, 3.772, 24.319], [5.14, 0.27, 24.319], [5.092, 5.527, 22.363], [7.153, 4.377, 15.374], [8.451, 8.934, 19.123], [10.606, 6.122, 16.565], [6.36, 10.019, 14.815], [10.47, 7.907, 15.705], [6.22, 0.239, 20.754], [3.506, 5.478, 18.424], [2.103, 0.24, 18.604], [5.841, 8.88, 18.614], [7.944, 3.889, 17.272], [4.12, 7.754, 16.514], [6.706, 1.072, 15.724], [9.71, 2.395, 16.689], [2.346, 2.682, 11.77], [10.05, 0.072, 16.003], [1.21, 9.67, 15.067], [1.955, 6.128, 15.854], [8.79, 1.895, 18.738], [8.021, 2.138, 15.03], [3.787, 2.017, 16.49], [3.682, 5.845, 16.551], [3.57, 2.077, 18.404]]}, "run_times": ["melt and quench of 2 cells with the learned potential PET-MAD, 64 runs (166 atoms): 2,098 to 5,606 s each on 4 vCPUs (AMD EPYC, Intel Xeon).", "r²SCAN relaxation, 128 runs (166 atoms): 123 to 838 s each on 16 vCPUs (AMD EPYC, Intel Xeon).", "HSE06 single point, 4 runs (166 atoms): 647 to 908 s each on 16 vCPUs (AMD EPYC, Intel Xeon)."]}